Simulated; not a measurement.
{"material": "amorphous SiO₂/largely crystalline HfO₂ with an oxide layer of 75% Ca and 25% Ti", "family": "dipole layers between amorphous silica and largely crystalline hafnia", "design": {"dopant": "Ti", "codopant": "Ca", "share": 75}, "added_cations_1e14_per_cm2": {"Ca": 5.44, "Ti": 1.81}, "method": "Learned potentials made this structure. NEP89 quenched the two films, and PET-MAD relaxed them, and then, with every mass set to 25 u, melted the middle of the stack at 5000 K, held it at 3200 K for 4.5 ps, cooled it to 1400 K in 9 ps and then to 100 K, and relaxed it. r²SCAN at 500 eV (PAW, Γ point, dipole correction) then relaxed it for up to 12 steps, towards 0.12 eV/Å. Atoms tagged 0 stayed where the potentials put them, and those tagged 2 moved as one body. The undoped stacks' and crystalline oxides' values were calculated beforehand in the DFT code, with the same PAW files. A threshold shift is the vacuum step of a blank, which is the same stack with a layer of HfO₂, less this stack's.", "check_against_measurements": "This method missed its check: for six elements, differences between mean shifts were 0.32 V off, where 0.25 was allowed and predicting no change gives 0.44. That supports a large change's direction, and not its size. The other quantities are unchecked. No measured shift was compared for Ca. Measured with Ti alone, in other stacks: about +0.25 V for 1 nm of its oxide (Maeng et al., Applied Physics Letters 96, 082905, 2010).", "limits": "There is no silicon channel, gate metal or fixed charge, and the layer was put at the interface by hand. The potentials have no explicit long-range electrostatics. PET-MAD's energies favour large dipoles more than r²SCAN's do, so it probably exaggerates differences between layers. The slab's free faces can set its gap. The melt's height is fixed by an assumed volume for each oxide, which the added thickness mostly repeats.", "note": "This is one small glass. Its step scatters from glass to glass by 0.6 to 1.2 V, depending on the layer, so only the mean of many is a prediction. A state's shares are as the DFT code divides it among the atoms, and another division would give other shares.", "zero_of_the_shifts": "The blank only adds HfO₂ to HfO₂, which should shift nothing, yet its vacuum step lies 0.26 ± 0.05 V from that of the stack with no layer, for an unknown cause. So the zero of these shifts is unsure by about that much, and those from the blank were mostly more negative than the measured ones.", "threshold_shift_of_all_cells_V": {"mean": -0.563, "standard_error": 0.072, "cells": 128, "mean_from_the_stack_with_no_layer": -0.298}, "r2SCAN": {"vacuum_step_hafnia_less_silica_eV": -0.835, "slab_gap_eV": 3.369, "highest_filled_state_shares": {"O": 0.95, "Si": 0.0, "Hf": 0.05, "Ca": 0.0, "Ti": 0.0}, "lowest_empty_state_shares": {"O": 0.2, "Si": 0.01, "Hf": 0.04, "Ca": 0.01, "Ti": 0.74}, "threshold_shift_V": -0.31, "largest_force_left_eV_per_angstrom": 0.107, "dopants": {"Ca": {"effective_coordination_number": 4.85, "oxygen_bond_angstrom": 2.339, "share_of_its_oxygens_on_Si": 0.52, "share_of_its_oxygens_on_Hf": 0.48}, "Ti": {"effective_coordination_number": 4.39, "oxygen_bond_angstrom": 1.885, "share_of_its_oxygens_on_Si": 0.4, "share_of_its_oxygens_on_Hf": 0.4}}, "Si_O_Si_bridges": 40, "oxygens_on_one_Si": 16, "O_O_bonds": 0}, "structure_from_the_learned_potentials": {"cell_angstrom": [10.5, 10.5, 29.0], "elements": "O O O O O O O O O Si O O Si Si O Si Si Si O O O O O O O Si O O O O O Si O O O O O O O O O O Si Si Si O Si O O O Si O O O Si Si O O Si Si Si O Si O Si Si O O Si O Si Si O Hf O O Hf Hf Hf O O Hf Hf O O O O Hf O O O O Hf Hf Hf Hf Hf O O O O Hf Hf O O O Hf O Hf O O O Hf Hf O O Hf O O Hf O Hf O O O Hf Hf O O O O O O Hf O O O O O O O O O O Ca O O O O Ca O Ca O Ca O O Ca O Ti Ca Ti O", "tags": "011011101101010001010010001001110010000111001101111111010001000001001111211122121221111211221111112221122222122211212222221212211111221222121111111111111111111111", "positions_angstrom": [[2.528, 2.356, 7.994], [0.269, 8.254, 10.247], [9.914, 0.235, 10.762], [9.384, 2.866, 5.722], [1.998, 10.419, 10.248], [0.376, 4.276, 12.341], [6.219, 4.286, 15.281], [5.701, 1.542, 8.38], [4.216, 2.451, 10.813], [1.675, 7.489, 10.173], [9.777, 0.232, 5.991], [1.415, 5.967, 10.743], [1.121, 2.605, 8.768], [7.186, 7.954, 17.047], [4.651, 5.591, 5.452], [5.046, 5.304, 8.606], [5.757, 1.38, 6.767], [9.582, 9.301, 10.012], [10.267, 6.33, 7.807], [8.501, 0.266, 14.524], [6.161, 8.542, 8.109], [0.676, 4.146, 8.612], [2.767, 8.132, 11.15], [8.3, 8.687, 6.44], [2.06, 7.514, 8.592], [2.782, 2.344, 6.376], [3.557, 5.694, 15.098], [6.246, 7.569, 5.666], [6.214, 5.723, 7.574], [8.346, 8.591, 10.738], [9.31, 8.071, 14.56], [10.455, 5.522, 11.418], [2.756, 3.814, 5.688], [6.211, 10.37, 6.292], [6.576, 1.866, 10.842], [10.495, 1.789, 7.927], [9.468, 9.701, 8.446], [2.093, 6.323, 6.283], [4.251, 1.66, 6.154], [4.162, 9.407, 9.438], [1.123, 2.3, 10.345], [5.903, 8.419, 10.886], [6.706, 8.83, 6.612], [8.045, 3.649, 6.308], [3.337, 9.659, 10.831], [3.924, 10.372, 12.099], [3.29, 5.213, 6.27], [7.06, 6.476, 12.177], [0.998, 1.024, 12.608], [4.753, 6.668, 9.434], [2.19, 9.856, 16.852], [5.603, 4.026, 9.41], [7.271, 8.922, 13.126], [9.882, 6.708, 12.365], [1.117, 7.121, 7.321], [8.132, 9.203, 14.478], [1.428, 1.684, 5.727], [7.371, 4.934, 5.48], [9.78, 4.975, 8.573], [0.945, 0.802, 11.056], [6.162, 5.963, 5.969], [6.855, 2.518, 6.332], [9.676, 9.382, 6.875], [8.59, 4.231, 7.748], [10.389, 1.69, 6.295], [5.27, 8.232, 9.421], [3.717, 4.89, 7.801], [0.492, 8.458, 6.63], [7.19, 8.03, 11.756], [9.432, 5.238, 10.153], [5.503, 2.41, 9.756], [9.681, 6.58, 13.991], [3.616, 9.189, 23.548], [0.634, 4.288, 18.179], [10.412, 2.526, 18.778], [5.943, 8.244, 18.085], [1.867, 2.789, 23.118], [1.868, 8.038, 23.116], [7.49, 1.694, 18.654], [7.119, 6.748, 23.484], [2.387, 3.279, 18.938], [3.616, 5.374, 22.017], [5.367, 8.037, 23.116], [7.178, 9.053, 15.841], [6.337, 3.376, 18.847], [2.392, 3.231, 13.974], [3.764, 8.151, 19.463], [0.121, 0.124, 22.017], [0.221, 5.461, 19.912], [1.801, 5.994, 17.895], [0.115, 3.939, 23.541], [5.366, 9.504, 21.728], [1.582, 1.461, 19.323], [4.784, 9.952, 18.684], [5.22, 6.72, 19.409], [6.877, 4.903, 13.442], [4.333, 3.799, 18.564], [7.111, 5.959, 19.834], [0.118, 6.75, 23.484], [3.619, 1.499, 23.49], [1.868, 4.253, 21.726], [7.101, 4.583, 17.126], [4.118, 3.931, 14.93], [8.87, 9.508, 21.724], [1.87, 1.526, 21.536], [8.871, 6.779, 21.53], [8.867, 2.787, 23.111], [0.118, 9.191, 23.542], [9.107, 9.626, 19.336], [7.114, 3.938, 23.537], [5.364, 1.525, 21.53], [7.118, 1.498, 23.481], [9.017, 6.429, 19.37], [1.81, 7.311, 19.346], [5.367, 6.776, 21.532], [7.239, 6.494, 16.473], [5.366, 2.788, 23.111], [8.867, 4.256, 21.723], [8.873, 1.528, 21.528], [0.117, 5.373, 22.016], [1.87, 6.775, 21.533], [7.118, 0.121, 22.015], [7.277, 10.439, 19.89], [3.617, 3.94, 23.544], [0.209, 0.101, 19.961], [7.116, 5.373, 22.016], [3.617, 0.122, 22.022], [9.056, 5.017, 17.922], [9.991, 2.724, 14.392], [3.816, 9.973, 17.032], [1.693, 8.604, 17.757], [3.46, 0.468, 19.761], [1.87, 9.502, 21.724], [8.869, 8.04, 23.112], [10.378, 7.981, 19.644], [3.617, 6.748, 23.488], [0.118, 1.498, 23.488], [5.365, 4.254, 21.722], [8.874, 0.361, 17.861], [7.118, 9.189, 23.541], [8.451, 8.051, 18.11], [3.737, 5.432, 19.879], [4.189, 3.102, 16.761], [7.26, 3.052, 12.93], [10.029, 1.672, 16.397], [8.578, 5.449, 14.286], [5.979, 0.826, 17.796], [0.834, 3.763, 16.289], [1.94, 9.535, 15.31], [6.54, 1.234, 15.586], [7.878, 2.648, 16.872], [2.084, 7.089, 15.845], [5.249, 5.437, 17.823], [9.096, 1.614, 12.733], [1.518, 0.733, 17.403], [0.541, 5.985, 14.631], [2.818, 0.584, 13.856], [4.91, 4.144, 12.858], [0.701, 3.96, 14.437], [2.602, 3.847, 11.714], [5.512, 2.384, 12.394], [4.978, 1.717, 14.003]]}, "structure_after_r2SCAN": {"cell_angstrom": [10.5, 10.5, 29.0], "elements": "O O O O O O O O O Si O O Si Si O Si Si Si O O O O O O O Si O O O O O Si O O O O O O O O O O Si Si Si O Si O O O Si O O O Si Si O O Si Si Si O Si O Si Si O O Si O Si Si O Hf O O Hf Hf Hf O O Hf Hf O O O O Hf O O O O Hf Hf Hf Hf Hf O O O O Hf Hf O O O Hf O Hf O O O Hf Hf O O Hf O O Hf O Hf O O O Hf Hf O O O O O O Hf O O O O O O O O O O Ca O O O O Ca O Ca O Ca O O Ca O Ti Ca Ti O", "tags": "011011101101010001010010001001110010000111001101111111010001000001001111211122121221111211221111112221122222122211212222221212211111221222121111111111111111111111", "positions_angstrom": [[2.528, 2.356, 7.994], [0.265, 8.267, 10.244], [9.942, 0.254, 10.763], [9.384, 2.866, 5.722], [2.011, 10.424, 10.23], [0.34, 4.285, 12.301], [6.189, 4.488, 15.247], [5.701, 1.542, 8.38], [4.238, 2.463, 10.81], [1.666, 7.501, 10.167], [9.777, 0.232, 5.991], [1.395, 5.979, 10.727], [1.121, 2.605, 8.768], [7.231, 8.179, 16.984], [4.651, 5.591, 5.452], [5.046, 5.304, 8.606], [5.757, 1.38, 6.767], [9.59, 9.327, 10.012], [10.267, 6.33, 7.807], [8.538, 0.37, 14.315], [6.161, 8.542, 8.109], [0.676, 4.146, 8.612], [2.755, 8.133, 11.153], [8.3, 8.687, 6.44], [2.06, 7.514, 8.592], [2.782, 2.344, 6.376], [3.514, 5.854, 14.964], [6.246, 7.569, 5.666], [6.214, 5.723, 7.574], [8.337, 8.633, 10.709], [9.35, 8.182, 14.485], [10.433, 5.542, 11.395], [2.756, 3.814, 5.688], [6.211, 10.37, 6.292], [6.619, 1.933, 10.831], [10.495, 1.789, 7.927], [9.468, 9.701, 8.446], [2.093, 6.323, 6.283], [4.251, 1.66, 6.154], [4.138, 9.391, 9.417], [1.132, 2.307, 10.341], [5.886, 8.447, 10.869], [6.706, 8.83, 6.612], [8.045, 3.649, 6.308], [3.339, 9.652, 10.823], [3.93, 10.361, 12.085], [3.29, 5.213, 6.27], [7.085, 6.498, 12.091], [1.053, 1.072, 12.593], [4.75, 6.666, 9.434], [2.187, 10.044, 16.769], [5.606, 4.029, 9.399], [7.247, 8.918, 13.097], [9.855, 6.738, 12.321], [1.117, 7.121, 7.321], [8.169, 9.312, 14.373], [1.428, 1.684, 5.727], [7.371, 4.934, 5.48], [9.78, 4.975, 8.573], [0.976, 0.809, 11.052], [6.162, 5.963, 5.969], [6.855, 2.518, 6.332], [9.676, 9.382, 6.875], [8.59, 4.231, 7.748], [10.389, 1.69, 6.295], [5.26, 8.233, 9.409], [3.717, 4.89, 7.801], [0.492, 8.458, 6.63], [7.187, 8.062, 11.714], [9.41, 5.246, 10.139], [5.518, 2.417, 9.75], [9.682, 6.668, 13.952], [3.664, 9.472, 23.468], [0.67, 4.521, 18.113], [10.458, 2.744, 18.664], [5.982, 8.484, 18.003], [1.915, 3.071, 23.037], [1.916, 8.32, 23.035], [7.481, 1.891, 18.538], [7.167, 7.031, 23.404], [2.404, 3.541, 18.913], [3.664, 5.656, 21.937], [5.415, 8.319, 23.036], [7.253, 9.258, 15.766], [6.345, 3.577, 18.756], [2.431, 3.324, 13.903], [3.798, 8.406, 19.36], [0.169, 0.406, 21.936], [0.28, 5.712, 19.83], [1.855, 6.206, 17.798], [0.163, 4.221, 23.461], [5.414, 9.786, 21.648], [1.638, 1.702, 19.249], [4.781, 10.176, 18.546], [5.265, 6.977, 19.329], [6.896, 4.991, 13.411], [4.343, 4.06, 18.513], [7.154, 6.203, 19.743], [0.166, 7.032, 23.404], [3.666, 1.781, 23.41], [1.916, 4.535, 21.646], [7.139, 4.804, 17.066], [4.107, 4.106, 14.885], [8.917, 9.79, 21.644], [1.917, 1.809, 21.456], [8.918, 7.061, 21.45], [8.915, 3.069, 23.03], [0.166, 9.473, 23.461], [9.161, 9.868, 19.269], [7.162, 4.22, 23.457], [5.412, 1.807, 21.45], [7.166, 1.78, 23.401], [9.065, 6.673, 19.29], [1.86, 7.514, 19.265], [5.415, 7.058, 21.452], [7.266, 6.714, 16.419], [5.413, 3.07, 23.031], [8.914, 4.538, 21.642], [8.921, 1.81, 21.448], [0.165, 5.655, 21.935], [1.918, 7.057, 21.452], [7.165, 0.404, 21.935], [7.321, 10.701, 19.808], [3.665, 4.222, 23.463], [0.249, 0.364, 19.88], [7.164, 5.655, 21.935], [3.665, 0.404, 21.941], [9.105, 5.253, 17.848], [10.043, 2.837, 14.388], [3.82, 10.166, 16.895], [1.708, 8.804, 17.683], [3.516, 0.734, 19.651], [1.918, 9.784, 21.644], [8.916, 8.322, 23.032], [10.434, 8.216, 19.557], [3.665, 7.03, 23.407], [0.166, 1.78, 23.407], [5.413, 4.536, 21.641], [8.898, 0.566, 17.773], [7.166, 9.471, 23.461], [8.489, 8.284, 18.047], [3.752, 5.724, 19.804], [4.131, 3.36, 16.734], [7.296, 3.124, 12.962], [10.112, 1.892, 16.407], [8.568, 5.561, 14.302], [6.013, 1.01, 17.633], [0.923, 3.94, 16.236], [1.885, 9.7, 15.241], [6.687, 1.387, 15.449], [7.916, 2.874, 16.783], [2.073, 7.28, 15.742], [5.29, 5.673, 17.766], [9.2, 1.804, 12.664], [1.571, 0.939, 17.338], [0.557, 6.088, 14.557], [2.884, 0.678, 13.829], [4.941, 4.229, 12.81], [0.757, 4.072, 14.401], [2.612, 3.883, 11.67], [5.558, 2.481, 12.382], [5.012, 1.8, 13.962]]}, "run_times": ["melt and quench of 2 cells with the learned potential PET-MAD, 64 runs (162 atoms): 3,599 to 6,695 s each on 4 vCPUs (AMD EPYC, Intel Xeon).", "r²SCAN relaxation, 128 runs (162 atoms): 122 to 796 s each on 16 vCPUs (AMD EPYC, Intel Xeon).", "HSE06 single point, 4 runs (162 atoms): 448 to 781 s each on 16 vCPUs (AMD EPYC, Intel Xeon)."]}